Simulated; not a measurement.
{"material": "amorphous La₀.₈Al₀.₂O₁.₅ on 4H-SiC", "family": "amorphous insulators on GaN and silicon carbide", "design": {"channel": "4H-SiC", "host": "La", "guest": "Al", "share": 0.2, "nitrogen": 0}, "what": "one periodic stack of amorphous La₀.₈Al₀.₂O₁.₅ and 4H-SiC(0001), with two interfaces", "formula": "Al7La29C120H24O66Si120", "method": "Quenched from the melt with the learned potential PET-MAD, and partly relaxed in r²SCAN with the channel's inner planes held. The barriers use this stack's line-up, HSE06 edges for the channel, and dielectric-dependent PBE0 edges for the vibrating glass. The channel is two mirrored halves, whose backs are capped with hydrogen and face each other across a gap.", "check_against_measurements": {"summary": "Barriers for holes were compared with 18 photoemission values from three groups, mostly of simple oxides on GaN. A change of insulator within one group's values was 0.63 eV off, against 1.03 eV for predicting no change, but among the metal oxides alone it was hardly better than predicting no change. Barriers for electrons failed the same check (1.6 eV off, no better than no change), and oxynitrides, the interface's own dipole and the other properties are unchecked.", "properties": {"barrier for holes": {"bar": "missed, with an error in a change of 0.63 eV, where 0.5 was allowed and predicting no change gives 1.03", "least_change_taken_as_resolved": "0.65 eV"}}, "failed": {"barrier for electrons": "an error in a change of 1.63 eV, against a bar of 0.50 and 1.60 for predicting no change"}}, "known_limit": "Against 12 measured cases on GaN and SiC, ten of this method's conduction edges were within about 0.8 eV, as often high as low. MgO's was about 3 eV too low, and that of an oxide of Al and Ti 1.5 eV too high. So a change in the barrier for electrons between insulators was no better than predicting none.", "caveats": ["By our own rule, a cell is partly crystallised if its cations' strongest Bragg peak is over half a perfect crystal's. Glassy ones have 0.15 to 0.4 of it, and some lie between.", "The hybrid's gaps of these glasses can miss those of real films by about 2 eV either way. Silica's is 9.9 eV against a measured 8.9 (Afanas'ev and Stesmans, 2000), and MgO's barriers on GaN are 2.3 eV for holes and 0.1 for electrons, against a measured 1.2 and 2.8 (Supardan and colleagues, 2019)."], "quench_ps": 13.8, "partly_crystallised": false, "strongest_bragg_peak_of_the_cations": 0.414, "barriers_ev": {"electrons": 0.906, "holes": 1.445}, "r2scan_gap_at_one_k_point_ev": 1.778, "largest_force_left_ev_angstrom": 0.228, "structure_from_learned_potential": {"lattice_angstrom": [[9.228, 5.328, 0.0], [-9.228, 5.328, 0.0], [0.0, 0.0, 46.336]], "sites_fractional": [["Si", 0.0034, 0.5015, 0.59], ["Si", 0.1655, 0.8321, 0.5933], ["Si", 0.9955, 0.0005, 0.5907], ["Si", 0.1729, 0.3348, 0.5902], ["Si", 0.3351, 0.6634, 0.591], ["Si", 0.3288, 0.162, 0.5929], ["Si", 0.5004, 0.4963, 0.5924], ["Si", 0.665, 0.8305, 0.5913], ["Si", 0.5018, 0.999, 0.5932], ["Si", 0.6676, 0.3333, 0.5911], ["Si", 0.833, 0.6651, 0.5937], ["Si", 0.8424, 0.1769, 0.5914], ["C", 0.1692, 0.669, 0.5779], ["C", 0.3339, 0.9979, 0.5791], ["C", 0.166, 0.1644, 0.5774], ["C", 0.3376, 0.4998, 0.5771], ["C", 0.5004, 0.8334, 0.5779], ["C", 0.4981, 0.329, 0.5783], ["C", 0.6678, 0.6649, 0.5783], ["C", 0.8303, 0.0024, 0.5778], ["C", 0.6692, 0.1666, 0.5787], ["C", 0.8337, 0.5008, 0.5778], ["C", 0.999, 0.8322, 0.579], ["C", 0.0057, 0.3365, 0.5766], ["Si", 0.1668, 0.6671, 0.5373], ["Si", 0.3333, 0.9994, 0.5379], ["Si", 0.1669, 0.1661, 0.5371], ["Si", 0.3345, 0.5001, 0.5369], ["Si", 0.5, 0.8337, 0.5374], ["Si", 0.4992, 0.3324, 0.5376], ["Si", 0.667, 0.6661, 0.5376], ["Si", 0.8324, 0.0005, 0.5372], ["Si", 0.6667, 0.1661, 0.5375], ["Si", 0.8338, 0.5006, 0.5372], ["Si", 0.9997, 0.8327, 0.5378], ["Si", 0.0009, 0.3342, 0.5365], ["C", 0.1667, 0.5, 0.5236], ["C", 0.3333, 0.8333, 0.5236], ["C", 0.1667, 1.0, 0.5236], ["C", 0.3333, 0.3333, 0.5236], ["C", 0.5, 0.6667, 0.5236], ["C", 0.5, 0.1667, 0.5236], ["C", 0.6667, 0.5, 0.5236], ["C", 0.8333, 0.8333, 0.5236], ["C", 0.6667, 1.0, 0.5236], ["C", 0.8333, 0.3333, 0.5236], ["C", 0.0, 0.6667, 0.5236], ["C", 0.0, 0.1667, 0.5236], ["Si", 0.1667, 0.5, 0.4827], ["Si", 0.3333, 0.8333, 0.4827], ["Si", 0.1667, 1.0, 0.4827], ["Si", 0.3333, 0.3333, 0.4827], ["Si", 0.5, 0.6667, 0.4827], ["Si", 0.5, 0.1667, 0.4827], ["Si", 0.6667, 0.5, 0.4827], ["Si", 0.8333, 0.8333, 0.4827], ["Si", 0.6667, 1.0, 0.4827], ["Si", 0.8333, 0.3333, 0.4827], ["Si", 0.0, 0.6667, 0.4827], ["Si", 0.0, 0.1667, 0.4827], ["C", 0.1667, 0.6667, 0.4691], ["C", 0.3333, 0.0, 0.4691], ["C", 0.1667, 0.1667, 0.4691], ["C", 0.3333, 0.5, 0.4691], ["C", 0.5, 0.8333, 0.4691], ["C", 0.5, 0.3333, 0.4691], ["C", 0.6667, 0.6667, 0.4691], ["C", 0.8333, 0.0, 0.4691], ["C", 0.6667, 0.1667, 0.4691], ["C", 0.8333, 0.5, 0.4691], ["C", 0.0, 0.8333, 0.4691], ["C", 0.0, 0.3333, 0.4691], ["Si", 0.1667, 0.6667, 0.4284], ["Si", 0.3333, 0.0, 0.4284], ["Si", 0.1667, 0.1667, 0.4284], ["Si", 0.3333, 0.5, 0.4284], ["Si", 0.5, 0.8333, 0.4284], ["Si", 0.5, 0.3333, 0.4284], ["Si", 0.6667, 0.6667, 0.4284], ["Si", 0.8333, 0.0, 0.4284], ["Si", 0.6667, 0.1667, 0.4284], ["Si", 0.8333, 0.5, 0.4284], ["Si", 0.0, 0.8333, 0.4284], ["Si", 0.0, 0.3333, 0.4284], ["C", 1.0, 0.5, 0.4149], ["C", 0.1667, 0.8333, 0.4149], ["C", 0.0, 0.0, 0.4149], ["C", 0.1667, 0.3333, 0.4149], ["C", 0.3333, 0.6667, 0.4149], ["C", 0.3333, 0.1667, 0.4149], ["C", 0.5, 0.5, 0.4149], ["C", 0.6667, 0.8333, 0.4149], ["C", 0.5, 1.0, 0.4149], ["C", 0.6667, 0.3333, 0.4149], ["C", 0.8333, 0.6667, 0.4149], ["C", 0.8333, 0.1667, 0.4149], ["Si", 1.0, 0.5, 0.3741], ["Si", 0.1667, 0.8333, 0.3741], ["Si", 0.0, 0.0, 0.3741], ["Si", 0.1667, 0.3333, 0.3741], ["Si", 0.3333, 0.6667, 0.3741], ["Si", 0.3333, 0.1667, 0.3741], ["Si", 0.5, 0.5, 0.3741], ["Si", 0.6667, 0.8333, 0.3741], ["Si", 0.5, 1.0, 0.3741], ["Si", 0.6667, 0.3333, 0.3741], ["Si", 0.8333, 0.6667, 0.3741], ["Si", 0.8333, 0.1667, 0.3741], ["C", 0.1667, 0.6667, 0.3605], ["C", 0.3333, 0.0, 0.3605], ["C", 0.1667, 0.1667, 0.3605], ["C", 0.3333, 0.5, 0.3605], ["C", 0.5, 0.8333, 0.3605], ["C", 0.5, 0.3333, 0.3605], ["C", 0.6667, 0.6667, 0.3605], ["C", 0.8333, 0.0, 0.3605], ["C", 0.6667, 0.1667, 0.3605], ["C", 0.8333, 0.5, 0.3605], ["C", 0.0, 0.8333, 0.3605], ["C", 0.0, 0.3333, 0.3605], ["H", 0.1667, 0.6667, 0.3374], ["H", 0.3333, 0.0, 0.3374], ["H", 0.1667, 0.1667, 0.3374], ["H", 0.3333, 0.5, 0.3374], ["H", 0.5, 0.8333, 0.3374], ["H", 0.5, 0.3333, 0.3374], ["H", 0.6667, 0.6667, 0.3374], ["H", 0.8333, 0.0, 0.3374], ["H", 0.6667, 0.1667, 0.3374], ["H", 0.8333, 0.5, 0.3374], ["H", 0.0, 0.8333, 0.3374], ["H", 0.0, 0.3333, 0.3374], ["Si", 0.9983, 0.5, 0.0047], ["Si", 0.1629, 0.8353, 0.0001], ["Si", 0.9981, 0.0022, 0.9982], ["Si", 0.1691, 0.3381, 0.0009], ["Si", 0.3251, 0.6661, 0.0013], ["Si", 0.3331, 0.17, 0.9996], ["Si", 0.499, 0.5038, 1.0], ["Si", 0.6613, 0.8327, 0.9982], ["Si", 0.497, 0.0014, 0.9974], ["Si", 0.6648, 0.3341, 0.0006], ["Si", 0.8337, 0.6681, 0.9996], ["Si", 0.8334, 0.1692, 0.9979], ["C", 0.1624, 0.6699, 0.0153], ["C", 0.3322, 0.002, 0.0127], ["C", 0.1656, 0.1674, 0.0131], ["C", 0.3344, 0.5037, 0.0145], ["C", 0.4966, 0.8351, 0.0126], ["C", 0.4991, 0.336, 0.0138], ["C", 0.6666, 0.6689, 0.013], ["C", 0.8304, 0.001, 0.012], ["C", 0.6657, 0.167, 0.0124], ["C", 0.8297, 0.5001, 0.0142], ["C", 0.9976, 0.8359, 0.0134], ["C", 0.9986, 0.3323, 0.0141], ["Si", 0.1659, 0.6673, 0.0553], ["Si", 0.3334, 0.0004, 0.0538], ["Si", 0.1664, 0.1662, 0.054], ["Si", 0.3341, 0.5007, 0.0547], ["Si", 0.4999, 0.8342, 0.0537], ["Si", 0.4996, 0.3337, 0.0544], ["Si", 0.6667, 0.6674, 0.0539], ["Si", 0.8327, 0.0, 0.0534], ["Si", 0.6663, 0.166, 0.0537], ["Si", 0.8328, 0.5001, 0.0549], ["Si", 0.9995, 0.8342, 0.0541], ["Si", 0.9994, 0.3327, 0.0547], ["C", 0.1667, 0.5, 0.0678], ["C", 0.3333, 0.8333, 0.0678], ["C", 0.1667, 1.0, 0.0678], ["C", 0.3333, 0.3333, 0.0678], ["C", 0.5, 0.6667, 0.0678], ["C", 0.5, 0.1667, 0.0678], ["C", 0.6667, 0.5, 0.0678], ["C", 0.8333, 0.8333, 0.0678], ["C", 0.6667, 1.0, 0.0678], ["C", 0.8333, 0.3333, 0.0678], ["C", 0.0, 0.6667, 0.0678], ["C", 0.0, 0.1667, 0.0678], ["Si", 0.1667, 0.5, 0.1087], ["Si", 0.3333, 0.8333, 0.1087], ["Si", 0.1667, 1.0, 0.1087], ["Si", 0.3333, 0.3333, 0.1087], ["Si", 0.5, 0.6667, 0.1087], ["Si", 0.5, 0.1667, 0.1087], ["Si", 0.6667, 0.5, 0.1087], ["Si", 0.8333, 0.8333, 0.1087], ["Si", 0.6667, 1.0, 0.1087], ["Si", 0.8333, 0.3333, 0.1087], ["Si", 0.0, 0.6667, 0.1087], ["Si", 0.0, 0.1667, 0.1087], ["C", 0.1667, 0.6667, 0.1223], ["C", 0.3333, 0.0, 0.1223], ["C", 0.1667, 0.1667, 0.1223], ["C", 0.3333, 0.5, 0.1223], ["C", 0.5, 0.8333, 0.1223], ["C", 0.5, 0.3333, 0.1223], ["C", 0.6667, 0.6667, 0.1223], ["C", 0.8333, 0.0, 0.1223], ["C", 0.6667, 0.1667, 0.1223], ["C", 0.8333, 0.5, 0.1223], ["C", 0.0, 0.8333, 0.1223], ["C", 0.0, 0.3333, 0.1223], ["Si", 0.1667, 0.6667, 0.163], ["Si", 0.3333, 0.0, 0.163], ["Si", 0.1667, 0.1667, 0.163], ["Si", 0.3333, 0.5, 0.163], ["Si", 0.5, 0.8333, 0.163], ["Si", 0.5, 0.3333, 0.163], ["Si", 0.6667, 0.6667, 0.163], ["Si", 0.8333, 0.0, 0.163], ["Si", 0.6667, 0.1667, 0.163], ["Si", 0.8333, 0.5, 0.163], ["Si", 0.0, 0.8333, 0.163], ["Si", 0.0, 0.3333, 0.163], ["C", 1.0, 0.5, 0.1765], ["C", 0.1667, 0.8333, 0.1765], ["C", 0.0, 0.0, 0.1765], ["C", 0.1667, 0.3333, 0.1765], ["C", 0.3333, 0.6667, 0.1765], ["C", 0.3333, 0.1667, 0.1765], ["C", 0.5, 0.5, 0.1765], ["C", 0.6667, 0.8333, 0.1765], ["C", 0.5, 1.0, 0.1765], ["C", 0.6667, 0.3333, 0.1765], ["C", 0.8333, 0.6667, 0.1765], ["C", 0.8333, 0.1667, 0.1765], ["Si", 1.0, 0.5, 0.2174], ["Si", 0.1667, 0.8333, 0.2174], ["Si", 0.0, 0.0, 0.2174], ["Si", 0.1667, 0.3333, 0.2174], ["Si", 0.3333, 0.6667, 0.2174], ["Si", 0.3333, 0.1667, 0.2174], ["Si", 0.5, 0.5, 0.2174], ["Si", 0.6667, 0.8333, 0.2174], ["Si", 0.5, 1.0, 0.2174], ["Si", 0.6667, 0.3333, 0.2174], ["Si", 0.8333, 0.6667, 0.2174], ["Si", 0.8333, 0.1667, 0.2174], ["C", 0.1667, 0.6667, 0.231], ["C", 0.3333, 0.0, 0.231], ["C", 0.1667, 0.1667, 0.231], ["C", 0.3333, 0.5, 0.231], ["C", 0.5, 0.8333, 0.231], ["C", 0.5, 0.3333, 0.231], ["C", 0.6667, 0.6667, 0.231], ["C", 0.8333, 0.0, 0.231], ["C", 0.6667, 0.1667, 0.231], ["C", 0.8333, 0.5, 0.231], ["C", 0.0, 0.8333, 0.231], ["C", 0.0, 0.3333, 0.231], ["H", 0.1667, 0.6667, 0.2541], ["H", 0.3333, 0.0, 0.2541], ["H", 0.1667, 0.1667, 0.2541], ["H", 0.3333, 0.5, 0.2541], ["H", 0.5, 0.8333, 0.2541], ["H", 0.5, 0.3333, 0.2541], ["H", 0.6667, 0.6667, 0.2541], ["H", 0.8333, 0.0, 0.2541], ["H", 0.6667, 0.1667, 0.2541], ["H", 0.8333, 0.5, 0.2541], ["H", 0.0, 0.8333, 0.2541], ["H", 0.0, 0.3333, 0.2541], ["La", 0.3012, 0.9799, 0.9266], ["O", 0.4981, 0.4963, 0.9642], ["O", 0.194, 0.1107, 0.9032], ["O", 0.1179, 0.8577, 0.7269], ["La", 0.8815, 0.8377, 0.7318], ["O", 0.6475, 0.266, 0.8386], ["O", 0.6483, 0.8182, 0.9631], ["La", 0.3342, 0.8014, 0.6588], ["O", 0.6837, 0.9785, 0.8377], ["O", 0.3361, 0.173, 0.8383], ["La", 0.345, 0.3377, 0.8809], ["O", 0.5059, 0.9984, 0.6289], ["O", 0.8985, 0.2461, 0.8038], ["La", 0.1094, 0.2812, 0.7181], ["La", 0.1615, 0.5955, 0.8713], ["O", 0.2517, 0.4529, 0.907], ["O", 0.5482, 0.4648, 0.8503], ["Al", 0.4226, 0.9759, 0.7684], ["O", 0.1327, 0.3721, 0.8505], ["O", 0.6114, 0.0728, 0.7762], ["O", 0.2217, 0.324, 0.7708], ["La", 0.7842, 0.5163, 0.871], ["O", 0.8847, 0.3772, 0.9014], ["O", 0.3354, 0.0001, 0.6858], ["O", 0.1722, 0.3476, 0.9667], ["O", 0.5347, 0.8366, 0.6884], ["O", 0.6757, 0.3347, 0.626], ["O", 0.202, 0.1403, 0.7094], ["O", 0.992, 0.9161, 0.7791], ["O", 0.3071, 0.5723, 0.7214], ["La", 0.8794, 0.4729, 0.6568], ["O", 0.8534, 0.7323, 0.8443], ["O", 0.8745, 0.2114, 0.6269], ["O", 0.5259, 0.3225, 0.9134], ["O", 0.4045, 0.8475, 0.7416], ["Al", 0.0452, 0.2988, 0.6487], ["O", 0.6202, 0.751, 0.7366], ["O", 0.3825, 0.7211, 0.8501], ["O", 0.8292, 0.6535, 0.6292], ["La", 0.5069, 0.2156, 0.6615], ["La", 0.0383, 0.9537, 0.8654], ["La", 0.5308, 0.5448, 0.7673], ["La", 0.0351, 0.7388, 0.8101], ["O", 0.9758, 0.0031, 0.6251], ["La", 0.2238, 0.121, 0.79], ["O", 0.6468, 0.4454, 0.6888], ["O", 0.2926, 0.6533, 0.9675], ["O", 0.7643, 0.3302, 0.7371], ["Al", 0.7602, 0.4755, 0.7196], ["O", 0.0033, 0.0737, 0.8284], ["O", 0.0626, 0.4356, 0.6721], ["O", 0.6601, 0.8223, 0.6265], ["La", 0.7537, 0.3379, 0.7879], ["O", 0.5276, 0.3467, 0.7928], ["O", 0.9296, 0.5848, 0.7025], ["O", 0.9963, 0.0056, 0.963], ["O", 0.1794, 0.3365, 0.6248], ["La", 0.6745, 0.0919, 0.7252], ["O", 0.8423, 0.1818, 0.9626], ["La", 0.6099, 0.7296, 0.8491], ["O", 0.658, 0.3403, 0.9649], ["La", 0.4233, 0.6704, 0.9291], ["La", 0.019, 0.6008, 0.94], ["O", 0.0098, 0.1618, 0.6737], ["O", 0.9334, 0.6998, 0.9053], ["O", 0.8913, 0.037, 0.8943], ["La", 0.1299, 0.4248, 0.8033], ["Al", 0.4666, 0.744, 0.7219], ["O", 0.3516, 0.1869, 0.9641], ["La", 0.6796, 0.1868, 0.9264], ["O", 0.3152, 0.1484, 0.6281], ["Al", 0.5058, 0.3479, 0.9495], ["La", 0.0572, 0.209, 0.9301], ["La", 0.8755, 0.1935, 0.8561], ["La", 0.4373, 0.9706, 0.8457], ["O", 0.336, 0.66, 0.6256], ["O", 0.7483, 0.5776, 0.7485], ["O", 0.4958, 0.0092, 0.9621], ["La", 0.128, 0.6501, 0.7323], ["O", 0.9607, 0.5243, 0.8372], ["O", 0.1562, 0.8289, 0.9651], ["O", 0.6239, 0.7229, 0.7985], ["O", 0.4981, 0.0277, 0.8957], ["O", 0.7034, 0.1896, 0.6796], ["Al", 0.2704, 0.0261, 0.7192], ["La", 0.7581, 0.0091, 0.6596], ["O", 0.8438, 0.6613, 0.9647], ["O", 0.1622, 0.8275, 0.6289], ["La", 0.0943, 0.9843, 0.6618], ["O", 0.5033, 0.489, 0.6272], ["O", 0.3857, 0.0964, 0.7486], ["La", 0.6396, 0.6421, 0.6615], ["O", 0.2309, 0.73, 0.9141], ["O", 0.0428, 0.5608, 0.7769], ["O", 0.6128, 0.6827, 0.9], ["Al", 0.5137, 0.3112, 0.8297], ["O", 0.1755, 0.8356, 0.8524], ["La", 0.8145, 0.8104, 0.9295], ["O", 0.8485, 0.85, 0.6818], ["O", 0.8839, 0.0864, 0.7374], ["O", 0.2992, 0.9218, 0.7968], ["La", 0.8076, 0.9868, 0.7935]]}, "structure_after_r2scan": {"lattice_angstrom": [[9.228, 5.328, 0.0], [-9.228, 5.328, 0.0], [0.0, 0.0, 46.336]], "sites_fractional": [["Si", 0.0036, 0.501, 0.5826], ["Si", 0.1638, 0.8319, 0.5934], ["Si", 0.9965, 0.0016, 0.5909], ["Si", 0.175, 0.3347, 0.5907], ["Si", 0.3375, 0.6624, 0.5901], ["Si", 0.3307, 0.1622, 0.5932], ["Si", 0.501, 0.4968, 0.5924], ["Si", 0.6642, 0.829, 0.5914], ["Si", 0.4997, 0.996, 0.593], ["Si", 0.6677, 0.3319, 0.5919], ["Si", 0.8322, 0.67, 0.5924], ["Si", 0.8403, 0.1745, 0.5919], ["C", 0.1698, 0.6688, 0.5778], ["C", 0.3326, 0.9966, 0.5791], ["C", 0.1673, 0.1652, 0.5777], ["C", 0.3374, 0.4983, 0.5768], ["C", 0.5006, 0.8326, 0.5775], ["C", 0.5, 0.3296, 0.5788], ["C", 0.6666, 0.6646, 0.5777], ["C", 0.8305, 0.002, 0.5781], ["C", 0.6685, 0.1659, 0.579], ["C", 0.8348, 0.5015, 0.5783], ["C", 0.9997, 0.8339, 0.5786], ["C", 0.0054, 0.335, 0.5768], ["Si", 0.1679, 0.6681, 0.5363], ["Si", 0.3329, 0.9995, 0.5381], ["Si", 0.1676, 0.1663, 0.5374], ["Si", 0.335, 0.4995, 0.5369], ["Si", 0.5007, 0.8336, 0.5373], ["Si", 0.4991, 0.3318, 0.5379], ["Si", 0.6665, 0.6665, 0.5374], ["Si", 0.8319, 0.0001, 0.5374], ["Si", 0.666, 0.1653, 0.5378], ["Si", 0.8328, 0.5004, 0.5364], ["Si", 0.0001, 0.834, 0.5377], ["Si", 0.0009, 0.3327, 0.5359], ["C", 0.1667, 0.5, 0.5236], ["C", 0.3333, 0.8333, 0.5236], ["C", 0.1667, 1.0, 0.5236], ["C", 0.3333, 0.3333, 0.5236], ["C", 0.5, 0.6667, 0.5236], ["C", 0.5, 0.1667, 0.5236], ["C", 0.6667, 0.5, 0.5236], ["C", 0.8333, 0.8333, 0.5236], ["C", 0.6667, 1.0, 0.5236], ["C", 0.8333, 0.3333, 0.5236], ["C", 0.0, 0.6667, 0.5236], ["C", 0.0, 0.1667, 0.5236], ["Si", 0.1667, 0.5, 0.4827], ["Si", 0.3333, 0.8333, 0.4827], ["Si", 0.1667, 1.0, 0.4827], ["Si", 0.3333, 0.3333, 0.4827], ["Si", 0.5, 0.6667, 0.4827], ["Si", 0.5, 0.1667, 0.4827], ["Si", 0.6667, 0.5, 0.4827], ["Si", 0.8333, 0.8333, 0.4827], ["Si", 0.6667, 1.0, 0.4827], ["Si", 0.8333, 0.3333, 0.4827], ["Si", 0.0, 0.6667, 0.4827], ["Si", 0.0, 0.1667, 0.4827], ["C", 0.1667, 0.6667, 0.4691], ["C", 0.3333, 0.0, 0.4691], ["C", 0.1667, 0.1667, 0.4691], ["C", 0.3333, 0.5, 0.4691], ["C", 0.5, 0.8333, 0.4691], ["C", 0.5, 0.3333, 0.4691], ["C", 0.6667, 0.6667, 0.4691], ["C", 0.8333, 0.0, 0.4691], ["C", 0.6667, 0.1667, 0.4691], ["C", 0.8333, 0.5, 0.4691], ["C", 0.0, 0.8333, 0.4691], ["C", 0.0, 0.3333, 0.4691], ["Si", 0.1667, 0.6667, 0.4284], ["Si", 0.3333, 0.0, 0.4284], ["Si", 0.1667, 0.1667, 0.4284], ["Si", 0.3333, 0.5, 0.4284], ["Si", 0.5, 0.8333, 0.4284], ["Si", 0.5, 0.3333, 0.4284], ["Si", 0.6667, 0.6667, 0.4284], ["Si", 0.8333, 0.0, 0.4284], ["Si", 0.6667, 0.1667, 0.4284], ["Si", 0.8333, 0.5, 0.4284], ["Si", 0.0, 0.8333, 0.4284], ["Si", 0.0, 0.3333, 0.4284], ["C", 1.0, 0.5, 0.4149], ["C", 0.1667, 0.8333, 0.4149], ["C", 0.0, 0.0, 0.4149], ["C", 0.1667, 0.3333, 0.4149], ["C", 0.3333, 0.6667, 0.4149], ["C", 0.3333, 0.1667, 0.4149], ["C", 0.5, 0.5, 0.4149], ["C", 0.6667, 0.8333, 0.4149], ["C", 0.5, 1.0, 0.4149], ["C", 0.6667, 0.3333, 0.4149], ["C", 0.8333, 0.6667, 0.4149], ["C", 0.8333, 0.1667, 0.4149], ["Si", 1.0, 0.5, 0.3741], ["Si", 0.1667, 0.8333, 0.3741], ["Si", 0.0, 0.0, 0.3741], ["Si", 0.1667, 0.3333, 0.3741], ["Si", 0.3333, 0.6667, 0.3741], ["Si", 0.3333, 0.1667, 0.3741], ["Si", 0.5, 0.5, 0.3741], ["Si", 0.6667, 0.8333, 0.3741], ["Si", 0.5, 1.0, 0.3741], ["Si", 0.6667, 0.3333, 0.3741], ["Si", 0.8333, 0.6667, 0.3741], ["Si", 0.8333, 0.1667, 0.3741], ["C", 0.1667, 0.6667, 0.3605], ["C", 0.3333, 0.0, 0.3605], ["C", 0.1667, 0.1667, 0.3605], ["C", 0.3333, 0.5, 0.3605], ["C", 0.5, 0.8333, 0.3605], ["C", 0.5, 0.3333, 0.3605], ["C", 0.6667, 0.6667, 0.3605], ["C", 0.8333, 0.0, 0.3605], ["C", 0.6667, 0.1667, 0.3605], ["C", 0.8333, 0.5, 0.3605], ["C", 0.0, 0.8333, 0.3605], ["C", 0.0, 0.3333, 0.3605], ["H", 0.1667, 0.6667, 0.3374], ["H", 0.3333, 0.0, 0.3374], ["H", 0.1667, 0.1667, 0.3374], ["H", 0.3333, 0.5, 0.3374], ["H", 0.5, 0.8333, 0.3374], ["H", 0.5, 0.3333, 0.3374], ["H", 0.6667, 0.6667, 0.3374], ["H", 0.8333, 0.0, 0.3374], ["H", 0.6667, 0.1667, 0.3374], ["H", 0.8333, 0.5, 0.3374], ["H", 0.0, 0.8333, 0.3374], ["H", 0.0, 0.3333, 0.3374], ["Si", 0.0002, 0.499, 0.0099], ["Si", 0.1612, 0.8334, 0.9998], ["Si", 0.997, 0.9998, 0.9987], ["Si", 0.1712, 0.3414, 1.0], ["Si", 0.3318, 0.6704, 0.0013], ["Si", 0.3324, 0.1677, 0.9991], ["Si", 0.5003, 0.5004, 0.9997], ["Si", 0.6606, 0.8309, 0.9985], ["Si", 0.4984, 0.0012, 0.9978], ["Si", 0.6652, 0.3311, 0.0001], ["Si", 0.8331, 0.6698, 0.9995], ["Si", 0.8328, 0.1667, 0.9984], ["C", 0.1641, 0.6685, 0.0151], ["C", 0.3311, 0.9999, 0.0125], ["C", 0.1658, 0.1688, 0.0124], ["C", 0.3366, 0.5044, 0.014], ["C", 0.4992, 0.8369, 0.0135], ["C", 0.4999, 0.3334, 0.0136], ["C", 0.6659, 0.6667, 0.0131], ["C", 0.8301, 0.9994, 0.0124], ["C", 0.6667, 0.1666, 0.0127], ["C", 0.8318, 0.5, 0.0133], ["C", 0.9977, 0.8348, 0.0137], ["C", 0.9993, 0.3315, 0.0142], ["Si", 0.1669, 0.6678, 0.0557], ["Si", 0.3329, 0.0002, 0.0535], ["Si", 0.1669, 0.1667, 0.0535], ["Si", 0.335, 0.5007, 0.0543], ["Si", 0.5008, 0.8345, 0.0539], ["Si", 0.4994, 0.3327, 0.0541], ["Si", 0.6665, 0.6673, 0.0538], ["Si", 0.832, 0.9993, 0.0534], ["Si", 0.6659, 0.1654, 0.0537], ["Si", 0.8323, 0.5, 0.0552], ["Si", 0.9994, 0.8344, 0.054], ["Si", 0.9997, 0.3317, 0.0553], ["C", 0.1667, 0.5, 0.0678], ["C", 0.3333, 0.8333, 0.0678], ["C", 0.1667, 1.0, 0.0678], ["C", 0.3333, 0.3333, 0.0678], ["C", 0.5, 0.6667, 0.0678], ["C", 0.5, 0.1667, 0.0678], ["C", 0.6667, 0.5, 0.0678], ["C", 0.8333, 0.8333, 0.0678], ["C", 0.6667, 1.0, 0.0678], ["C", 0.8333, 0.3333, 0.0678], ["C", 0.0, 0.6667, 0.0678], ["C", 0.0, 0.1667, 0.0678], ["Si", 0.1667, 0.5, 0.1087], ["Si", 0.3333, 0.8333, 0.1087], ["Si", 0.1667, 1.0, 0.1087], ["Si", 0.3333, 0.3333, 0.1087], ["Si", 0.5, 0.6667, 0.1087], ["Si", 0.5, 0.1667, 0.1087], ["Si", 0.6667, 0.5, 0.1087], ["Si", 0.8333, 0.8333, 0.1087], ["Si", 0.6667, 1.0, 0.1087], ["Si", 0.8333, 0.3333, 0.1087], ["Si", 0.0, 0.6667, 0.1087], ["Si", 0.0, 0.1667, 0.1087], ["C", 0.1667, 0.6667, 0.1223], ["C", 0.3333, 0.0, 0.1223], ["C", 0.1667, 0.1667, 0.1223], ["C", 0.3333, 0.5, 0.1223], ["C", 0.5, 0.8333, 0.1223], ["C", 0.5, 0.3333, 0.1223], ["C", 0.6667, 0.6667, 0.1223], ["C", 0.8333, 0.0, 0.1223], ["C", 0.6667, 0.1667, 0.1223], ["C", 0.8333, 0.5, 0.1223], ["C", 0.0, 0.8333, 0.1223], ["C", 0.0, 0.3333, 0.1223], ["Si", 0.1667, 0.6667, 0.163], ["Si", 0.3333, 0.0, 0.163], ["Si", 0.1667, 0.1667, 0.163], ["Si", 0.3333, 0.5, 0.163], ["Si", 0.5, 0.8333, 0.163], ["Si", 0.5, 0.3333, 0.163], ["Si", 0.6667, 0.6667, 0.163], ["Si", 0.8333, 0.0, 0.163], ["Si", 0.6667, 0.1667, 0.163], ["Si", 0.8333, 0.5, 0.163], ["Si", 0.0, 0.8333, 0.163], ["Si", 0.0, 0.3333, 0.163], ["C", 1.0, 0.5, 0.1765], ["C", 0.1667, 0.8333, 0.1765], ["C", 0.0, 0.0, 0.1765], ["C", 0.1667, 0.3333, 0.1765], ["C", 0.3333, 0.6667, 0.1765], ["C", 0.3333, 0.1667, 0.1765], ["C", 0.5, 0.5, 0.1765], ["C", 0.6667, 0.8333, 0.1765], ["C", 0.5, 1.0, 0.1765], ["C", 0.6667, 0.3333, 0.1765], ["C", 0.8333, 0.6667, 0.1765], ["C", 0.8333, 0.1667, 0.1765], ["Si", 1.0, 0.5, 0.2174], ["Si", 0.1667, 0.8333, 0.2174], ["Si", 0.0, 0.0, 0.2174], ["Si", 0.1667, 0.3333, 0.2174], ["Si", 0.3333, 0.6667, 0.2174], ["Si", 0.3333, 0.1667, 0.2174], ["Si", 0.5, 0.5, 0.2174], ["Si", 0.6667, 0.8333, 0.2174], ["Si", 0.5, 1.0, 0.2174], ["Si", 0.6667, 0.3333, 0.2174], ["Si", 0.8333, 0.6667, 0.2174], ["Si", 0.8333, 0.1667, 0.2174], ["C", 0.1667, 0.6667, 0.231], ["C", 0.3333, 0.0, 0.231], ["C", 0.1667, 0.1667, 0.231], ["C", 0.3333, 0.5, 0.231], ["C", 0.5, 0.8333, 0.231], ["C", 0.5, 0.3333, 0.231], ["C", 0.6667, 0.6667, 0.231], ["C", 0.8333, 0.0, 0.231], ["C", 0.6667, 0.1667, 0.231], ["C", 0.8333, 0.5, 0.231], ["C", 0.0, 0.8333, 0.231], ["C", 0.0, 0.3333, 0.231], ["H", 0.1667, 0.6667, 0.2541], ["H", 0.3333, 0.0, 0.2541], ["H", 0.1667, 0.1667, 0.2541], ["H", 0.3333, 0.5, 0.2541], ["H", 0.5, 0.8333, 0.2541], ["H", 0.5, 0.3333, 0.2541], ["H", 0.6667, 0.6667, 0.2541], ["H", 0.8333, 0.0, 0.2541], ["H", 0.6667, 0.1667, 0.2541], ["H", 0.8333, 0.5, 0.2541], ["H", 0.0, 0.8333, 0.2541], ["H", 0.0, 0.3333, 0.2541], ["La", 0.3036, 0.9541, 0.9274], ["O", 0.4983, 0.4855, 0.9638], ["O", 0.1828, 0.0725, 0.9031], ["O", 0.1308, 0.814, 0.7299], ["La", 0.8936, 0.8015, 0.731], ["O", 0.6509, 0.2397, 0.8385], ["O", 0.6437, 0.8128, 0.9637], ["La", 0.3289, 0.7823, 0.6589], ["O", 0.6651, 0.9417, 0.8381], ["O", 0.3356, 0.1336, 0.8366], ["La", 0.3301, 0.2931, 0.8781], ["O", 0.4995, 0.9906, 0.6284], ["O", 0.9088, 0.2137, 0.8024], ["La", 0.1054, 0.2406, 0.7252], ["La", 0.1535, 0.558, 0.8717], ["O", 0.2478, 0.4142, 0.906], ["O", 0.5369, 0.4284, 0.8481], ["Al", 0.4273, 0.9334, 0.7675], ["O", 0.1316, 0.3303, 0.851], ["O", 0.6145, 0.0392, 0.776], ["O", 0.2352, 0.2947, 0.7719], ["La", 0.7754, 0.4811, 0.8696], ["O", 0.8844, 0.3793, 0.9035], ["O", 0.3228, 0.9816, 0.684], ["O", 0.1734, 0.3644, 0.9658], ["O", 0.5215, 0.7792, 0.6855], ["O", 0.6873, 0.3422, 0.6267], ["O", 0.1724, 0.0801, 0.7149], ["O", 0.0017, 0.8878, 0.7801], ["O", 0.2993, 0.5253, 0.7211], ["La", 0.8861, 0.52, 0.6561], ["O", 0.8481, 0.6881, 0.8421], ["O", 0.8766, 0.2119, 0.6271], ["O", 0.524, 0.3063, 0.9126], ["O", 0.4172, 0.808, 0.7406], ["Al", 0.0488, 0.3169, 0.6493], ["O", 0.6173, 0.6879, 0.7304], ["O", 0.3706, 0.6786, 0.8481], ["O", 0.8263, 0.6619, 0.6275], ["La", 0.521, 0.1943, 0.6614], ["La", 0.0319, 0.8988, 0.8669], ["La", 0.5328, 0.5082, 0.7675], ["La", 0.0331, 0.7009, 0.8083], ["O", 0.9788, 0.0046, 0.6254], ["La", 0.2449, 0.0863, 0.7869], ["O", 0.6507, 0.4194, 0.6896], ["O", 0.3108, 0.6782, 0.9676], ["O", 0.7893, 0.3032, 0.735], ["Al", 0.7615, 0.4421, 0.7207], ["O", 0.9622, 0.0164, 0.8357], ["O", 0.0711, 0.4801, 0.6629], ["O", 0.6592, 0.8176, 0.6264], ["La", 0.7615, 0.3067, 0.7871], ["O", 0.5225, 0.3002, 0.7914], ["O", 0.9236, 0.5784, 0.7044], ["O", 0.9921, 0.9968, 0.9636], ["O", 0.1773, 0.3363, 0.6251], ["La", 0.6772, 0.0514, 0.7266], ["O", 0.8477, 0.1838, 0.9634], ["La", 0.5984, 0.6951, 0.8483], ["O", 0.6627, 0.3366, 0.9644], ["La", 0.4032, 0.6195, 0.931], ["La", 0.9917, 0.5876, 0.9388], ["O", 0.024, 0.1892, 0.6761], ["O", 0.92, 0.6897, 0.9043], ["O", 0.8707, 0.0384, 0.9007], ["La", 0.1388, 0.3973, 0.8049], ["Al", 0.4634, 0.6947, 0.7201], ["O", 0.3491, 0.182, 0.9635], ["La", 0.6839, 0.1662, 0.9262], ["O", 0.3207, 0.1485, 0.6284], ["Al", 0.5077, 0.336, 0.9488], ["La", 0.0628, 0.193, 0.9314], ["La", 0.8662, 0.1538, 0.856], ["La", 0.4341, 0.9346, 0.8454], ["O", 0.3347, 0.6544, 0.6244], ["O", 0.7515, 0.5293, 0.7525], ["O", 0.5012, 0.0137, 0.9626], ["La", 0.1208, 0.5991, 0.7311], ["O", 0.9589, 0.4846, 0.8367], ["O", 0.1473, 0.8177, 0.9651], ["O", 0.62, 0.695, 0.7971], ["O", 0.4963, 0.0047, 0.8961], ["O", 0.6757, 0.1278, 0.6811], ["Al", 0.2675, 0.9849, 0.7195], ["La", 0.7764, 0.0028, 0.6587], ["O", 0.8365, 0.6604, 0.9647], ["O", 0.1523, 0.8145, 0.6288], ["La", 0.1111, 0.9968, 0.6611], ["O", 0.5033, 0.4919, 0.6272], ["O", 0.3955, 0.0575, 0.7468], ["La", 0.6255, 0.6338, 0.6635], ["O", 0.2085, 0.6947, 0.9141], ["O", 0.0457, 0.5215, 0.7765], ["O", 0.6027, 0.6753, 0.8999], ["Al", 0.5127, 0.2753, 0.8286], ["O", 0.1695, 0.798, 0.8513], ["La", 0.8001, 0.8075, 0.9293], ["O", 0.8628, 0.8422, 0.6811], ["O", 0.8798, 0.0362, 0.7397], ["O", 0.3051, 0.8849, 0.7959], ["La", 0.8111, 0.9508, 0.7944]]}, "definitions": "The barrier for holes is the channel's valence edge less the insulator's, and that for electrons is the insulator's conduction edge less the channel's. By our own rule, the glass's valence edge passes over one filled level for every 20 anions, which in oxides usually puts it 0.2 to 0.7 eV under the highest, and with nitrogen can put it further. Its conduction edge passes over up to as many empty levels that are spread over fewer than ten atoms.", "run_times": ["r²SCAN and HSE06 on the channel's crystal (8 atoms): 8 s on 16 vCPUs (Intel Xeon).", "melt, quench and vibrations of the glass with PET-MAD, 6 runs (100 atoms): 1,351 to 2,062 s each on 4 vCPUs (AMD EPYC).", "r²SCAN relaxation of the glass in the DFT code, 6 runs (100 atoms): 191 to 629 s each on 16 vCPUs (AMD EPYC, Intel Xeon).", "levels of the glass in the DFT code, once with HSE06 and twice with dielectric-dependent PBE0, 6 runs (100 atoms): 270 to 634 s each on 16 vCPUs (AMD EPYC, Intel Xeon).", "melt and quench of the insulator on the channel with PET-MAD, 10 runs (270 atoms): 834 to 1,866 s each on 16 vCPUs (AMD EPYC, Intel Xeon).", "r²SCAN relaxation of the stack in the DFT code, 10 runs (366 atoms): 255 to 472 s each on 16 vCPUs (AMD EPYC, Intel Xeon)."]}